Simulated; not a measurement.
{"formula": "La3YSc4O12", "space_group": "Pm", "property": "Raman spectrum", "method": {"name": "harmonic modes at Γ, from force constants, Born charges and Raman tensors by perturbation theory in r²SCAN, with Placzek's formula for a powder's areas at 532 nm and 300 K, off resonance", "program": "The DFT code, with our own scripts for the modes, their symmetries and their areas", "known_error": "In our tests on 40 insulators, half of 110 measured Raman lines were met within 1.4%, and nine in ten within 7%; the line of largest area was the one that is measured strongest in 8 of 10 crystals (whose spectra we took from memory), and no efficiency was set against a measured one."}, "notes": ["Strongest means of largest area. Widths aren't calculated, and a narrow line may stand taller.", "Only a few kinds of bond are examined in naming a mode's motion, so it may also stretch others.", "Polar modes are given at their transverse frequencies, with only the Raman area that is scattered within about 15 cm⁻¹ of those. Their longitudinal and oblique waves scatter at other frequencies, and are left out of the lines, the total and the shares.", "Stability away from Γ wasn't calculated.", "The remaining notes are on the crystal's structure and ground state.", "The gap in r²SCAN is typically 20 to 30% too narrow, by our tests."], "caution": "Some of these results are doubtful; see the notes after them.", "values": {"lines_allowed_by_symmetry": 57, "strongest_line_cm-1": 212, "strongest_line_percent_of_area": 9, "strongest_line_efficiency_1e-9_per_cm_per_sr": 41, "total_efficiency_1e-9_per_cm_per_sr": 450, "lines": [{"frequency_cm-1": 94, "symmetry": "A″", "area_percent_of_strongest": 3, "kinetic_energy_and_motion": "La 62%, Y 22%"}, {"frequency_cm-1": 103, "symmetry": "A′", "area_percent_of_strongest": 8, "kinetic_energy_and_motion": "La 91%"}, {"frequency_cm-1": 104, "symmetry": "A′", "area_percent_of_strongest": 2, "kinetic_energy_and_motion": "La 80%"}, {"frequency_cm-1": 119, "symmetry": "A′", "area_percent_of_strongest": 8, "kinetic_energy_and_motion": "La 57%, Y 24%"}, {"frequency_cm-1": 123, "symmetry": "A″", "area_percent_of_strongest": 19, "kinetic_energy_and_motion": "La 46%, Y 34%, O 19%"}, {"frequency_cm-1": 125, "symmetry": "A′", "area_percent_of_strongest": 3, "kinetic_energy_and_motion": "La 50%, Y 42%"}, {"frequency_cm-1": 127, "symmetry": "A′", "area_percent_of_strongest": 14, "kinetic_energy_and_motion": "La 57%, O 32%"}, {"frequency_cm-1": 137, "symmetry": "A″", "area_percent_of_strongest": 2, "kinetic_energy_and_motion": "O 59%, La 30%"}, {"frequency_cm-1": 148, "symmetry": "A″", "area_percent_of_strongest": 3, "kinetic_energy_and_motion": "La 60%, O 33%"}, {"frequency_cm-1": 157, "symmetry": "A′", "area_percent_of_strongest": 42, "kinetic_energy_and_motion": "La 59%, O 19%"}, {"frequency_cm-1": 163, "symmetry": "A′", "area_percent_of_strongest": 12, "kinetic_energy_and_motion": "O 44%, La 38%"}, {"frequency_cm-1": 164, "symmetry": "A″", "area_percent_of_strongest": 3, "kinetic_energy_and_motion": "O 54%, Sc 29%"}, {"frequency_cm-1": 186, "symmetry": "A″", "area_percent_of_strongest": 57, "kinetic_energy_and_motion": "O 57%, Sc 26%, La 17%"}, {"frequency_cm-1": 187, "symmetry": "A′", "area_percent_of_strongest": 14, "kinetic_energy_and_motion": "O 41%, Y 29%, La 16%"}, {"frequency_cm-1": 192, "symmetry": "A″", "area_percent_of_strongest": 37, "kinetic_energy_and_motion": "Sc 43%, O 40%"}, {"frequency_cm-1": 212, "symmetry": "A′", "area_percent_of_strongest": 100, "kinetic_energy_and_motion": "O 63%, La 21%"}, {"frequency_cm-1": 228, "symmetry": "A″", "area_percent_of_strongest": "<1", "kinetic_energy_and_motion": "Sc 91%"}, {"frequency_cm-1": 234, "symmetry": "A′", "area_percent_of_strongest": 16, "kinetic_energy_and_motion": "O 64%, Sc 30%"}, {"frequency_cm-1": 246, "symmetry": "A′", "area_percent_of_strongest": 84, "kinetic_energy_and_motion": "O 82%"}, {"frequency_cm-1": 248, "symmetry": "A″", "area_percent_of_strongest": 2, "kinetic_energy_and_motion": "O 55%, Sc 44%"}, {"frequency_cm-1": 265, "symmetry": "A′", "area_percent_of_strongest": 12, "kinetic_energy_and_motion": "O 65%, Sc 30%"}, {"frequency_cm-1": 279, "symmetry": "A′", "area_percent_of_strongest": 18, "kinetic_energy_and_motion": "O 69%, Sc 28%"}, {"frequency_cm-1": 286, "symmetry": "A′", "area_percent_of_strongest": 8, "kinetic_energy_and_motion": "Sc 50%, O 45%"}, {"frequency_cm-1": 287, "symmetry": "A″", "area_percent_of_strongest": 11, "kinetic_energy_and_motion": "O 84%"}, {"frequency_cm-1": 290, "symmetry": "A″", "area_percent_of_strongest": 5, "kinetic_energy_and_motion": "Sc 69%, O 28%"}, {"frequency_cm-1": 298, "symmetry": "A′", "area_percent_of_strongest": 58, "kinetic_energy_and_motion": "O 88%"}, {"frequency_cm-1": 318, "symmetry": "A″", "area_percent_of_strongest": 1, "kinetic_energy_and_motion": "O 74%, Sc 24%"}, {"frequency_cm-1": 321, "symmetry": "A′", "area_percent_of_strongest": 2, "kinetic_energy_and_motion": "O 50%, Sc 49%"}, {"frequency_cm-1": 322, "symmetry": "A″", "area_percent_of_strongest": 1, "kinetic_energy_and_motion": "O 71%, Sc 24%"}, {"frequency_cm-1": 328, "symmetry": "A′", "area_percent_of_strongest": 7, "kinetic_energy_and_motion": "O 80%, Sc 16%"}, {"frequency_cm-1": 331, "symmetry": "A′", "area_percent_of_strongest": 11, "kinetic_energy_and_motion": "O 76%, Sc 21%"}, {"frequency_cm-1": 334, "symmetry": "A′", "area_percent_of_strongest": 4, "kinetic_energy_and_motion": "O 58%, Sc 35%"}, {"frequency_cm-1": 347, "symmetry": "A″", "area_percent_of_strongest": 23, "kinetic_energy_and_motion": "O 84%"}, {"frequency_cm-1": 352, "symmetry": "A″", "area_percent_of_strongest": 5, "kinetic_energy_and_motion": "Sc 82%, O 16%; stretches Sc–O"}, {"frequency_cm-1": 359, "symmetry": "A′", "area_percent_of_strongest": 2, "kinetic_energy_and_motion": "Sc 56%, O 42%; stretches Sc–O"}, {"frequency_cm-1": 366, "symmetry": "A″", "area_percent_of_strongest": "<1", "kinetic_energy_and_motion": "Sc 91%; stretches Sc–O"}, {"frequency_cm-1": 370, "symmetry": "A′", "area_percent_of_strongest": 65, "kinetic_energy_and_motion": "O 95%"}, {"frequency_cm-1": 395, "symmetry": "A′", "area_percent_of_strongest": 3, "kinetic_energy_and_motion": "Sc 59%, O 36%; stretches Sc–O"}, {"frequency_cm-1": 414, "symmetry": "A′", "area_percent_of_strongest": 66, "kinetic_energy_and_motion": "O 91%"}, {"frequency_cm-1": 416, "symmetry": "A″", "area_percent_of_strongest": 63, "kinetic_energy_and_motion": "O 99%"}, {"frequency_cm-1": 416, "symmetry": "A′", "area_percent_of_strongest": 27, "kinetic_energy_and_motion": "O 64%, Sc 32%"}, {"frequency_cm-1": 426, "symmetry": "A′", "area_percent_of_strongest": 78, "kinetic_energy_and_motion": "O 84%"}, {"frequency_cm-1": 434, "symmetry": "A″", "area_percent_of_strongest": 27, "kinetic_energy_and_motion": "O 94%; stretches Sc–O"}, {"frequency_cm-1": 453, "symmetry": "A′", "area_percent_of_strongest": 10, "kinetic_energy_and_motion": "O 90%"}, {"frequency_cm-1": 454, "symmetry": "A″", "area_percent_of_strongest": 4, "kinetic_energy_and_motion": "O 96%; stretches Sc–O"}, {"frequency_cm-1": 466, "symmetry": "A″", "area_percent_of_strongest": 29, "kinetic_energy_and_motion": "O 97%; stretches Sc–O"}, {"frequency_cm-1": 473, "symmetry": "A″", "area_percent_of_strongest": 28, "kinetic_energy_and_motion": "O 98%; stretches Sc–O"}, {"frequency_cm-1": 475, "symmetry": "A′", "area_percent_of_strongest": 12, "kinetic_energy_and_motion": "O 93%; stretches Sc–O"}, {"frequency_cm-1": 480, "symmetry": "A″", "area_percent_of_strongest": 24, "kinetic_energy_and_motion": "O 96%; stretches Sc–O"}, {"frequency_cm-1": 486, "symmetry": "A′", "area_percent_of_strongest": 28, "kinetic_energy_and_motion": "O 99%; stretches Sc–O"}, {"frequency_cm-1": 486, "symmetry": "A″", "area_percent_of_strongest": 12, "kinetic_energy_and_motion": "O 96%; stretches Sc–O"}, {"frequency_cm-1": 506, "symmetry": "A′", "area_percent_of_strongest": 9, "kinetic_energy_and_motion": "O 99%"}, {"frequency_cm-1": 510, "symmetry": "A′", "area_percent_of_strongest": 2, "kinetic_energy_and_motion": "O 94%; stretches Sc–O"}, {"frequency_cm-1": 538, "symmetry": "A′", "area_percent_of_strongest": 2, "kinetic_energy_and_motion": "O 68%, Sc 31%"}, {"frequency_cm-1": 611, "symmetry": "A″", "area_percent_of_strongest": 2, "kinetic_energy_and_motion": "O 97%; stretches Sc–O"}, {"frequency_cm-1": 652, "symmetry": "A′", "area_percent_of_strongest": "<1", "kinetic_energy_and_motion": "O 100%; stretches Sc–O"}, {"frequency_cm-1": 668, "symmetry": "A″", "area_percent_of_strongest": "<1", "kinetic_energy_and_motion": "O 100%; stretches Sc–O"}], "optical_modes_by_where_symmetry_allows_them": {"Raman and infrared": "32A′ + 25A″"}, "mean_electronic_permittivity": 4.56}, "structure": {"cell": {"a": 5.615, "b": 8.053, "c": 5.783, "beta": 90.09}, "sites": [["La", "1a", 0, 0, 0], ["La", "1a", 0.4758, 0, 0.4926], ["La", "1b", 0.4996, 0.5, 0.5888], ["Y", "1b", 0.9705, 0.5, 0.101], ["Sc", "2c", 0.4875, 0.2546, 0.0416], ["Sc", "2c", 0.9912, 0.2534, 0.5444], ["O", "1a", 0.5857, 0, 0.07], ["O", "1a", 0.8922, 0, 0.5778], ["O", "1b", 0.0897, 0.5, 0.4876], ["O", "1b", 0.3607, 0.5, 0.008], ["O", "2c", 0.1942, 0.1965, 0.2468], ["O", "2c", 0.2945, 0.2012, 0.7395], ["O", "2c", 0.6984, 0.308, 0.3333], ["O", "2c", 0.7962, 0.3144, 0.8484]], "relaxed_in": "r²SCAN", "starting_structure": "a calculated one from the Materials Project"}, "ground_state": {"method": "r²SCAN", "program": "dft", "energy_above_hull_meV_per_atom": 13, "magnetic_order": "none"}, "notes_on_the_results": {"notes": ["The line at 246 cm⁻¹ is 84% as strong as the strongest, so a small error could make them change places.", "In the vibration at 212 cm⁻¹, with the largest move of an atom taken as 0.1 Å, the first-order changes of length include −0.01 to +0.02 Å for Sc–O (2.08 to 2.13 Å long, and changing most at 2.09), −0.04 to +0.05 Å for Y–O (2.26 to 2.56 Å long, and changing most at 2.31) and −0.08 to +0.08 Å for La–O (2.36 to 2.81 Å long, and changing most at 2.81).", "For the three strongest lines, the sites with at least 15% of the kinetic energy are: O6 (32%) in the A′ line at 212 cm⁻¹; O8 (25%) in the A′ line at 246 cm⁻¹; O8 (28%) and O3 (17%) in the A′ line at 426 cm⁻¹. An element's sites are numbered in the structure's order."]}, "run_times": {"this_property": ["r²SCAN DFPT Γ-point phonons, permittivity and Born charges with their ground state (20 atoms, 36 k-points, further k-points of its own for the field's response): 4.0 min on 4 vCPUs (Intel Xeon).", "r²SCAN DFPT Raman tensors and χ⁽²⁾ with their ground state (20 atoms, 18 k-points, 48-point k-mesh for the density and further k-points of its own for the field's response): 2.2 min on 16 vCPUs (AMD EPYC).", "Together these used 52 vCPU-minutes."]}}